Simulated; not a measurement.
{"step": "CHCC* → CH* + C2*", "face": "CoAl(110)", "about": "Part of a network of reactions for the thermal atomic layer deposition of CoAl on itself. The slab was cut from the crystal at rev-vdW-DF2's lattice (a = 2.839 Å), and is 6.2 Å thick, with its lowest 50% of atoms held and Al and Co outermost. It's the face that NiAl and RhAl have lowest in rev-vdW-DF2, and its surface energy is 5% above that of CoAl's own lowest, (210), at the middle of the film's range of chemical potentials. In rev-vdW-DF2's tests of this slab with Cl, CO and an adatom, a finer k-mesh than the energies' moved an energy of adsorption by up to 0.02 eV (0.8%), a wider cell (where the site was the same) by 0.006 eV (0.3%), and more held layers by 0.04 eV (1.9%), where the percentages are of those energies' mean size. The clean slab has no moment in rev-vdW-DF2, but r²SCAN+rVV10 has a magnetic state that is 41 meV an atom lower, which isn't used.", "method": "Plane-wave PAW DFT in our DFT code. rev-vdW-DF2 made the structures and vibrations, from starts that learned potentials proposed, and r²SCAN+rVV10, optB88-vdW and RPBE are single points on those structures. optB88-vdW is close kin to rev-vdW-DF2, so their agreement shows little, and RPBE has no dispersion, so it binds large fragments too weakly. A star marks what is adsorbed. Each fragment is alone in its cell on a clean face, where a film that grows is crowded and rough. Energies are electronic, with no zero-point energy unless they say so. The slab is Al32Co32, with its lowest 32 atoms held, in a cell of 0.91 nm² by 22.5 Å, with a dipole correction. Its k-mesh is 2×2 shifted for structures and 3×3 shifted for energies, which are extrapolated from a Gaussian smearing of 0.2 eV. Each energy had a search for lower electronic states. rev-vdW-DF2's also tested for a magnet, and the other methods have spin only where it found one. Wavenumbers are with the slab held still, so by the reduced mass the stretch of a bond to one of its atoms is too low, by up to about half where that atom is much the lighter. Reactants and products are each at their lowest found, and apart, from runs that aren't among those timed here. Atoms count as bonded within 1.22 times the sum of their covalent radii plus 0.1 Å, and hollows of different stacking aren't told apart.", "search": "The learned potential PET-MAD began 18 scans and 40 guesses with the bonds half made, and refined the lowest, which it also tried at 24 other places. Another learned potential climbed from 32 copies of the lowest tops. DFT tried 3 of the lowest paths, and a lower one may exist. Moves between sites and conformers are taken to be faster than the step. One calculator jumped between all these structures, which is the likely cause of any warning on its trajectory's energy.", "known_errors": ["Against 15 barriers of small molecules on Ru, Rh, Ir and NiAl, derived from measurements (three are those of functionals that match molecular beams, one of them RPBE), the mean absolute error was 0.41 eV (46% of the mean size) in rev-vdW-DF2, 0.50 (55%) in r²SCAN+rVV10, 0.35 (39%) in optB88-vdW and 0.16 (18%) in RPBE. On average rev-vdW-DF2 put the 7 from the gas 0.56 eV (77%) too low, the 5 splittings on the surface 0.29 eV (31%) too low and the 3 recombinations 0.28 eV (22%) too high. In rev-vdW-DF2, 29 differences between them of over 0.2 eV (0.87 on average) were 58% off, and 86% had the right sign. So rev-vdW-DF2 missed our pass mark (0.2 eV and 25%, with differences under 50% off and 85% right in sign). RPBE met it. Trends between faces are barely tested. No measured case had a halogen, a precursor or a large ligand, or was on Mo or a silicide.", "A random 162 steps were searched again on PET-MAD alone, about three times as hard and from another seed. In rev-vdW-DF2 its top was over 0.1 eV lower (about 14% of a typical barrier) in 24, and that much higher in 11. Only 10 of the lower ones were converged saddles that lead to the products, and those were at most 0.5 eV lower.", "As a test of the program alone, VASP made r²SCAN+rVV10 single points on the same structures for 1099 steps of smaller fragments without spin. Its barriers differed from our DFT code's by a mean 0.004 eV (0.6% of their mean size), and by at most 0.03."], "outcome": "The top is a saddle that was converged on DFT's forces, with a negative curvature along its mode. DFT relaxations from its two sides gave the structures before and after it. Those could stop at 0.05 eV/Å, so either may be a shelf and no true minimum.", "top_above_the_reactants_eV": {"rev-vdW-DF2": 0.77, "r²SCAN+rVV10": 0.78, "optB88-vdW": 0.81, "RPBE": 0.68, "range": "0.13 eV, 17% of their mean size (0.04 eV without RPBE)"}, "reaction_energy_eV": {"rev-vdW-DF2": -0.06, "r²SCAN+rVV10": -0.04, "optB88-vdW": -0.09, "RPBE": -0.08, "range": "0.05 eV, of values near zero (0.05 eV without RPBE)", "signs": "agree"}, "rates": {"about": "By transition-state theory, at kT/h over the highest in free energy of the top and the two sides, with no tunnelling, diffusion or count of equivalent paths. Where two fragments meet, a constant is per site, and is to be multiplied by both coverages. The adsorbate's atoms vibrate harmonically on a rigid slab, with imaginary modes and those under 50 cm⁻¹ raised to that, which understates the entropy of what is loosely bound.", "°C": [200, 300, 400], "forward": {"rev-vdW-DF2_zero_point_change_to_the_top_eV": -0.05, "rev-vdW-DF2_prefactor_over_the_top_at_300_°C_per_s": "4.6e+12", "log10_rate_constant_per_s": {"rev-vdW-DF2": [4.9, 6.3, 7.3], "r²SCAN+rVV10": [4.9, 6.3, 7.2], "optB88-vdW": [4.5, 6.0, 7.0], "RPBE": [5.9, 7.1, 8.0], "range": [1.4, 1.1, 1.0], "range_without_RPBE": [0.4, 0.3, 0.3]}}, "backward": {"rev-vdW-DF2_zero_point_change_to_the_top_eV": -0.01, "rev-vdW-DF2_prefactor_over_the_top_at_300_°C_per_s": "4.1e+12", "log10_rate_constant_per_s": {"rev-vdW-DF2": [3.8, 5.3, 6.4], "r²SCAN+rVV10": [3.9, 5.4, 6.5], "optB88-vdW": [3.1, 4.7, 5.9], "RPBE": [4.6, 6.0, 7.0], "range": [1.5, 1.3, 1.1], "range_without_RPBE": [0.8, 0.7, 0.6]}}}, "in_rev-vdW-DF2": {"apart": {"CHCC*": "C to 1 Al and 2 Co (×2); C to 1 Al and 1 Co", "CH*": "C to 2 Al and 2 Co", "C2*": "C to 1 Al and 2 Co (×2)"}, "along_the_path": {"before": {"eV_against_the_top_on_the_structures_mesh": -0.78, "parting_C2–C3_Å": 1.38, "bonded": "C to 1 Al and 2 Co (×2); C to 1 Co"}, "top": {"eV_against_the_top_on_the_structures_mesh": 0.0, "parting_C2–C3_Å": 1.98, "bonded": "C to 1 Al and 2 Co; C to 2 Al and 1 Co; C to 2 Al and 2 Co"}, "after": {"eV_against_the_top_on_the_structures_mesh": -0.11, "parting_C2–C3_Å": 2.43, "bonded": "C to 1 Al and 2 Co; C to 2 Al and 1 Co; C to 2 Al and 2 Co"}}, "at_the_top": {"bonds_to_the_slab_Å": {"C1–Co(s)": [1.85, 2.03], "C1–Al(s)": [2.11], "C2–Co(s)": [2.04], "C2–Al(s)": [2.16, 2.21], "C3–Co(s)": [1.83, 1.91], "C3–Al(s)": [2.33, 2.36]}, "own_bonds_Å": {"C1–C2": 1.34, "C3–H4": 1.1}, "bader_charge_e": -2.23, "bader_charges_e": {"C1": -0.73, "C2": -0.8, "C3": -0.8, "H4": 0.09}, "work_function_eV": {"clean": 5.0, "with_it": 4.95}, "d_band_centre_of_the_bonded_atoms_when_clean_eV": -0.72, "moment_of_the_cell_μB": 0.66, "largest_move_of_a_slab_atom_Å": 0.26, "wavenumbers_cm-1": "294i 275 336 410 426 462 523 591 735 895 1393 3011", "structure_Å": "C1 0.00 0.00 1.15; C2 -1.18 -0.59 1.38; C3 -1.14 -2.56 1.15; H4 -0.96 -2.67 2.23; Al(s) -1.36 1.07 -0.05; Co(s) 1.15 0.80 -0.07; Co(s) -0.25 -1.52 -0.17; Al(s) -2.86 -1.25 0.20; Al(s) 0.52 -3.75 0.02; Co(s) -1.98 -3.55 -0.14"}}, "doubts": ["Some of these results are doubtful; see the notes after them."], "notes_on_the_results": {"doubts": ["C2* had the program's warning on its electronic state: unconfirmed nonmagnetic state.", "The top has a moment, but r²SCAN+rVV10 would make the whole slab a magnet. So that method ran without spin, and its energy includes rev-vdW-DF2's change with spin, of -0.00 eV."]}, "run_times": ["a search for a fragment's poses with the learned potential PET-MAD (68 atoms): 375 s on 16 vCPUs (AMD EPYC).", "a search for a step's saddles with the learned potential PET-MAD (68 atoms): 429 s on 16 vCPUs (AMD EPYC).", "rev-vdW-DF2 search for a saddle and its ends in our DFT code, with the learned potential PET-MAD choosing the steps, 2 runs (68 atoms): 191 to 435 s each on 16 vCPUs (AMD EPYC).", "rev-vdW-DF2 relaxation of a slab in our DFT code (64 atoms): 17 s on 16 vCPUs (AMD EPYC).", "rev-vdW-DF2 single point on a slab in our DFT code, with a search for lower electronic states, 4 runs (64 to 68 atoms): 11 to 918 s each on 16 vCPUs (AMD EPYC).", "r²SCAN+rVV10 single point on a slab in our DFT code, with a search for lower electronic states, 2 runs (64 to 68 atoms): 62 to 97 s each on 16 vCPUs (AMD EPYC).", "optB88-vdW single point on a slab in our DFT code, with a search for lower electronic states, 2 runs (64 to 68 atoms): 23 to 424 s each on 16 vCPUs (AMD EPYC).", "RPBE single point on a slab in our DFT code, with a search for lower electronic states, 2 runs (64 to 68 atoms): 15 to 479 s each on 16 vCPUs (AMD EPYC).", "searches for saddles and their ends with a learned potential, and not DFT (68 atoms): 12 s on one shared H100.", "rev-vdW-DF2 force constants of an adsorbate by finite differences in our DFT code (68 atoms): 798 s on 16 vCPUs (Intel Xeon)."]}